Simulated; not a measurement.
{"formula": "La2PdO2", "space_group": "I4/mmm", "property": "Bader charges", "method": {"name": "r²SCAN, with Bader's analysis of the density", "program": "our DFT code", "known_error": "In our tests on over 100 crystals, our DFT code's and VASP's mean charges of an element differed by 0.01 e in the median, and by about 0.3 e at most, in perchlorates, where our DFT code's match a calculation with all the electrons."}, "notes": ["A Bader charge is not an oxidation state: in a salt it's usually smaller, and in an alloy it also counts how the atoms share the space.", "Our own script averages the atoms' charges, and gives any maximum of the density on a bond between two like atoms of a non-metal or metalloid to those atoms."], "caution": "The crystal's structure or ground state is in some doubt; see the notes after the results.", "structure": {"cell": {"a": 4, "c": 12.913}, "sites": [["La", "4e", 0, 0, 0.3471], ["Pd", "2a", 0, 0, 0], ["O", "4d", 0, 0.5, 0.25]], "relaxed_in": "r²SCAN", "starting_structure": "a calculated one from the Alexandria database"}, "values": {"mean_charges_e": {"La": 1.95, "Pd": -1.23, "O": -1.34}, "mean_basin_volumes_Å3": {"La": 20.6, "Pd": 35.5, "O": 13.3}}, "ground_state": {"method": "r²SCAN", "program": "our DFT code", "energy_above_hull_meV_per_atom": 89, "magnetic_order": "none"}, "notes_on_the_results": {"notes": ["The remaining notes are on the crystal's structure and ground state.", "In our tests on compounds of Rh, Ir, Pd, Pt or Au with oxygen or a halogen, so narrow a gap in r²SCAN was typically 45 to 65% narrower than HSE06's, which may itself be too wide."]}, "run_times": {"this_property": ["Our DFT code, r²SCAN single point with Bader charges (5 atoms, 400 k-points): 7 s on 4 vCPUs (AMD EPYC)."]}}